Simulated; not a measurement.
{"formula": "EuVSi2O7", "space_group": "C2", "property": "relaxed structure and formation energy", "method": {"name": "r²SCAN+U (U = 1 eV on V)", "program": "dft", "known_error": "On oxides and halides with a U in our tests, it missed measured formation enthalpies by 0.03 eV per atom and volumes by 1% on average. Its competing phases and elements may have used any of our builds. Put on one zero, their energies agreed within 0.13 meV per atom in nine of ten, but about one magnetic run in fifty ended in another state."}, "notes": ["A learned potential took the relaxation's first steps, and DFT finished it. No distortion of lower symmetry was looked for, except any that an order of spins or orbitals brings, so the crystal may be unstable against one.", "The hull is built from a list of measured and predicted phases of these elements, in the same method. Most of those were relaxed by a learned potential and then loosely by DFT, which in a few left the potential's cell as it was.", "The energies of the metals with a U, and of O₂, F₂ and Cl₂, each have a shift that is fitted to measured formation enthalpies.", "A label such as O1 counts that element's sites, in the structure's order.", "Our list of phases has no other structure of this formula, so none was compared.", "r²SCAN can make the volume of a compound of divalent Eu 5% too small. It also binds trivalent Eu too weakly, by about 0.6 eV for each Eu atom beyond its usual error, in our test against measurement.", "r²SCAN+U can choose the wrong magnetic order, or give one to a crystal that really has none."], "caution": "Some of these results are doubtful; see the notes after them.", "structure": {"cell": {"a": 6.723, "b": 8.426, "c": 4.617, "beta": 99.4}, "sites": [["Eu", "2a", 0, 0, 0], ["V", "2a", 0, 0.6006, 0], ["Si", "4c", 0.2175, 0.2765, 0.4243], ["O", "2b", 0, 0.2062, 0.5], ["O", "4c", 0.1279, 0.7843, 0.2706], ["O", "4c", 0.1866, 0.4398, 0.2384], ["O", "4c", 0.2168, 0.6345, 0.7825]], "relaxed_in": "r²SCAN+U (U = 1 eV on V)", "before_relaxation": {"source": "a calculated one from the Alexandria database", "space_group": "C2", "cell": {"a": 6.79, "b": 8.559, "c": 4.652, "beta": 99.42}, "sites": [["Eu", "2a", 0, 0, 0], ["V", "2a", 0, 0.604, 0], ["Si", "4c", 0.2158, 0.2777, 0.4234], ["O", "2b", 0, 0.2056, 0.5], ["O", "4c", 0.1286, 0.7837, 0.272], ["O", "4c", 0.1817, 0.4407, 0.2408], ["O", "4c", 0.2152, 0.6367, 0.7848]]}}, "values": {"formation_energy_eV_per_atom": -3.049, "energy_above_hull_meV_per_atom": 63, "band_gap_eV": 0.0, "states_at_fermi_level_per_eV_per_atom": 0.25, "unenhanced_sommerfeld_coefficient_mJ_per_K2_per_mol_of_atoms": 0.6, "density_g_per_cm3": 4.78, "volume_Å3_per_atom": 11.73, "magnetic_order": "ferromagnetic", "kind_of_order_is_decided_in_this_method": false, "net_moment_μB_per_formula_unit": 8.0, "dimensions_of_bonding": 3, "is_polar": true, "nearest_neighbours_Å": {"Si–O": 1.61, "V–O": 1.92, "Eu–O": 2.29}, "neighbours": {"Eu": "8 O (4 at 2.29 to 2.30 and 4 at 2.58 to 2.89 Å)", "V": "6 O (2 at 1.92, 2 at 2.04 and 2 at 2.08 Å) [VO₆ octahedron, angles 81 to 106°]", "Si": "4 O at 1.61 to 1.67 Å [SiO₄ tetrahedron, angles 101 to 116°]", "O1": "2 Si at 1.67 Å (138° apart) and 2 Eu at 2.89 Å", "O2 and O4": "1 Si at 1.61 to 1.64 Å, 1 V at 1.92 to 2.08 Å and 1 Eu at 2.29 to 2.30 Å", "O3": "1 Si at 1.62 Å, 1 V at 2.04 Å (Si–O–V 150°) and 1 Eu at 2.58 Å"}, "shortest_distances_of_other_pairs_Å": {"Si–Si": 3.12, "Eu–Si": 3.24, "V–Si": 3.29, "Eu–V": 3.36}, "lowest_mixture_of_other_formulas": [{"formula": "EuVSiO5", "space_group": "C2/c", "share_of_atoms": 0.727, "formation_energy_eV_per_atom": -3.109, "structure_is_by_analogy": true}, {"formula": "SiO2", "space_group": "P3_221", "share_of_atoms": 0.273, "formation_energy_eV_per_atom": -3.12, "structure_is_from": "the Materials Project"}], "energy_above_that_mixture_meV_per_atom": 63}, "notes_on_the_results": {"notes": ["The states at the Fermi level are averaged over about 0.1 eV. Its bands overlap so little that this average may be what gives it most of them, so they and the Sommerfeld coefficient are only rough.", "Through its 8 O, Eu shares edges with 3 V and 2 Si, and corners with 2 Eu and 6 Si. Through its 6 O, V shares edges with 3 Eu, and corners with 6 Si. Through its 4 O, Si shares an edge with 1 Eu, and corners with 3 Eu, 3 V and 1 Si (Si–O–Si 138°).", "The formation energy is relative to distorted bcc Eu (antiferromagnetic in r²SCAN), V's fitted energy, diamond Si and O₂'s fitted energy.", "The relaxed crystal is itself among the listed phases, one from Alexandria.", "Its Eu has a moment of about 6 μB, which marks it as trivalent, or nearly so. The real trivalent ion has no moment in its ground state, since its orbital moment, which is left out here, cancels its spin. r²SCAN+U also puts its one empty majority-spin 4f level at or just above the Fermi level, which closes any real gap or makes it far too narrow.", "The magnetic order is undecided, since the lowest states are too close to rank with confidence.", "Occupations of the d shells' natural orbitals, out of 1 for each spin, with U = 1 eV on V: V, majority 0.98, 0.78, 0.27, 0.22, 0.17 and minority 0.23, 0.20, 0.12, 0.09, 0.07.", "The electrons with a U may settle in several states, and this is the lowest that a search found in this cell.", "Any gap is under 0.05 eV, as the valence and conduction bands touch or nearly do. They are at most 0.02 eV apart. r²SCAN puts europium's filled 4f states too high, which often closes a gap, and then makes its magnetic order unreliable. In that functional the crystal's electrons nearly fill whole bands, so the real one may well be a semiconductor."]}, "run_times": {"relaxation_and_ground_state": ["The learned potential PET-OMat, first guess at the structure, which DFT may not use (11 atoms): 10 s on 4 vCPUs (AMD EPYC).", "r²SCAN+U single point, 9 runs (11 atoms, spin-polarised): from 21 s (48 k-points, light settings) to 55 s (160 k-points, light settings) on 4 vCPUs (Intel Xeon), summing to 5.5 min.", "r²SCAN+U single point, 19 runs (spin-polarised): from 15 s (22 atoms, 80 k-points, light settings) to 3.1 min (44 atoms, 192 k-points) on 16 vCPUs, summing to 17 min.", "r²SCAN+U search for the lowest filling of the orbitals, 2 runs (11 atoms, 24 k-points, spin-polarised, light settings): 31 s to 2.4 min each on 4 vCPUs (Intel Xeon).", "r²SCAN+U relaxation, 4 runs (spin-polarised): from 44 s (11 atoms, 324 k-points, 7 steps) to 2.7 min (44 atoms, 48 k-points, 7 steps) on 16 vCPUs (Intel Xeon), summing to 7.9 min.", "r²SCAN+U single point with band energies, 4 runs (11 atoms, 768 k-points, spin-polarised): from 39 s (bands at 10 k-points) to 2.0 min (bands at 499 k-points) on 16 vCPUs (Intel Xeon), summing to 4.2 min.", "Together these used 8.4 vCPU-hours."]}}